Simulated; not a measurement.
{"formula": "Sr2MgBiSb", "space_group": "Cmc2_1", "property": "point defect", "of": {"defect": "Li on Sr's site", "site": ["Sr", "4a", 0, 0.0262, 0]}, "method": {"name": "HSE06 supercell at one k-point, with the atoms held where r²SCAN+rVV10 left them after a search in PBEsol, and corrected for its size", "program": "VASP 6.6.1, with our DFT code for the band gap and the permittivities, and pydefect 0.10.1 for the correction"}, "notes": ["Only the nearest neighbours are listed, so longer bonds may be left out.", "A shallow level's depth isn't the hybrid's own, since the model takes its mass and permittivity from the study in r²SCAN.", "The remaining notes are on the crystal's structure and ground state.", "Without spin–orbit coupling, the gap in r²SCAN+rVV10 of a compound of Pb, Bi or Po can be far wider than the real one, as it is in PbTe and Bi₂Te₃.", "With spin–orbit coupling a gap in r²SCAN+rVV10 is usually too narrow, so it needn't be nearer the real one than the gap without."], "caution": "Some of these results are doubtful; see the notes after them.", "values": {"host_band_gap_eV": 1.18, "stable_charges": [0, -1], "transition_levels": [{"charges": "0/-1", "above_valence_band_eV": 0.03, "below_conduction_band_eV": 1.15, "kind": "shallow acceptor"}]}, "structure": {"cell": {"a": 4.822, "b": 18.128, "c": 7.845}, "sites": [["Sr", "4a", 0, 0.0262, 0], ["Sr", "4a", 0, 0.1993, 0.3149], ["Mg", "4a", 0, 0.4051, 0.1557], ["Bi", "4a", 0, 0.173, 0.7501], ["Sb", "4a", 0, 0.4371, 0.7875]], "relaxed_in": "r²SCAN+rVV10", "starting_structure": "a calculated one from the Open Quantum Materials Database"}, "ground_state": {"method": "r²SCAN+rVV10", "program": "our DFT code", "energy_above_hull_meV_per_atom": 0, "magnetic_order": "none"}, "notes_on_the_results": {"notes": ["Charges from +1 to −1 were calculated, in a supercell of 50 atoms whose images lie 12.2 Å apart. There, at one mean-value k-point, away from Γ, VASP relaxed nine defect structures with PBEsol, and then, with r²SCAN+rVV10, the best at each charge that the defect held. A relaxation stops, often at its first step in the second functional, once it is predicted to gain under 4 meV more in the first or 8 meV in the second, and that gain is counted. One that runs out of steps may have up to 50 meV left. The size correction (after Kumagai and Oba) uses a static permittivity of 14.9 to 15.8 by axis. Of two sites it is on the one that is lowest at a charge of −1, by 0.34 eV in PBEsol. Its other charges were started only there, and on another site its levels may differ.", "VASP then ran HSE06 on two of the defect's structures and on the perfect cell, with the atoms held. Those are the states that were stable in r²SCAN or might become so, and the hybrid hasn't tested any other charge. The valence-band top is the perfect cell's highest level, moved by r²SCAN's step from its k-point to the true top, and the gap of 1.2 eV is HSE06's by our DFT code. These values leave out spin–orbit coupling, which narrows the ground state's gap by 0.34 eV.", "As the Fermi level rises through the gap, the defect's charge goes from 0 to −1. (0/−1) is shallow: no deeper state of its hole was found, and a hydrogen-like model with a calculated band mass of 0.44 free-electron masses binds it by roughly 0.025 eV. No positive state was found to be stable in the gap.", "Counting from the valence-band top, the study from r²SCAN+rVV10's energies, in the same gap, has (0/−1) shallow, about 0.025 eV from the valence-band top by a hydrogen-like model.", "At a charge of −1, it has 1 Bi at 2.99 Å, 4 Sb at 3.23 to 3.48 Å, 4 Mg at 3.44 to 3.57 Å and 1 Sr at 3.77 Å, where Sr had 1 Bi at 3.31 Å, 4 Sb at 3.36 Å, 4 Mg at 3.48 to 3.83 Å and 1 Sr at 3.99 Å.", "In HSE06 some of the charge is in a band at a charge of 0, so that state is left out.", "These further numbers aren't settled. A state at a charge of 0 isn't counted, since some of the charge is in a band. If it is counted, then by HSE06's own states, at 0 and −1, (0/−1) lies 0.06 eV above the valence-band top. The energy of so spread a hole depends on the cell. At its one k-point, the perfect crystal's highest filled level lies 0.19 eV below the valence-band top, and the hole gains up to 0.08 eV by exchange with itself."], "on_the_method": {"known_error": "Only two deep acceptors' levels were checked, which were 0.06 and 0.13 eV deeper than measured."}}, "run_times": {"this_property": ["Our DFT code, r²SCAN single point, 2 runs (10 atoms): 14 s (36 k-points) and 28 s (144 k-points) on 4 vCPUs (AMD EPYC).", "Our DFT code, r²SCAN single point with band energies, 2 runs (10 atoms, 36 k-points): 17 s (bands at 17 k-points) and 34 s (bands at 62 k-points) on 4 vCPUs (AMD EPYC).", "Our DFT code, HSE06 single point with band energies (10 atoms, 48 k-points, bands at 1 k-point): 2.0 min on 16 vCPUs (AMD EPYC).", "Our DFT code, r²SCAN single point with band energies (10 atoms, 48 k-points, bands at 4 k-points): 8 s on 4 vCPUs (AMD EPYC).", "Our DFT code, r²SCAN DFPT Γ-point phonons, permittivity and Born charges with their ground state (10 atoms, 80 k-points, 270-point k-mesh for the density and further k-points of its own for the field's response): 1.7 min on 16 vCPUs (AMD EPYC).", "pydefect, finite-size charge corrections, 9 runs: 2 s each on 4 vCPUs, summing to 18 s.", "Its runs, timed or not, include those on the perfect crystal, and the semilocal search for the defect's structures."]}}